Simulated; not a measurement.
{"formula": "Nb2Se3", "space_group": "P2_1/m", "property": "core-level shift in X-ray photoemission", "of": {"line": "Nb 3d", "reference": "niobium, in space group 229"}, "method": {"name": "r²SCAN without spin–orbit coupling, with a core electron lifted to the Fermi level on one atom in a supercell of 40 atoms, and the valence electrons relaxed (ΔSCF). Our own script subtracts the reference crystal's result", "program": "VASP 6.6.1", "known_error": "In our tests on 43 lines of metals it missed the measured shifts by 0.3 eV on average, and Pd's and Pt's in intermetallics were about 0.6 too high."}, "notes": ["The sites of Nb are numbered as the structure lists them, and a value without a site is the mean over its atoms.", "A positive shift is a higher binding energy than the reference's. The initial-state part is from the level's depth in the ground state, and the screening part is positive where the hole is screened less well than in the reference. Satellites, vibrations and surfaces are left out.", "The level's depth is from the crystal's own cell, and the screening part from two runs of the supercell with the same settings, with the hole and without. There the hole's atom is a species of its own, and the others may have softer PAW files.", "The reference was calculated at its measured structure."], "values": {"binding_energy_from_the_fermi_level_eV": 203.49, "binding_energy_shift_eV": 1.19, "initial_state_part_eV": 1.34, "screening_part_eV": -0.15, "binding_energy_from_the_fermi_level_by_site_eV": {"Nb1": 203.5, "Nb2": 203.47}, "binding_energy_shift_by_site_eV": {"Nb1": 1.2, "Nb2": 1.17}, "initial_state_part_by_site_eV": {"Nb1": 1.42, "Nb2": 1.25}, "screening_part_by_site_eV": {"Nb1": -0.22, "Nb2": -0.08}, "counted_from": "the Fermi level", "reference_counted_from": "the Fermi level"}, "structure": {"cell": {"a": 6.601, "b": 3.471, "c": 9.293, "beta": 104.17}, "sites": [["Nb", "2e", 0.1148, 0.25, 0.1341], ["Nb", "2e", 0.3216, 0.25, 0.5023], ["Se", "2e", 0.5248, 0.25, 0.298], ["Se", "2e", 0.7304, 0.25, 0.0123], ["Se", "2e", 0.9666, 0.25, 0.6576]], "relaxed_in": "r²SCAN", "starting_structure": "a measured one from the Crystallography Open Database"}, "ground_state": {"method": "r²SCAN", "program": "our DFT code", "energy_above_hull_meV_per_atom": 38, "magnetic_order": "none"}, "run_times": {"this_property": ["VASP, r²SCAN ground state with its core levels, 2 runs: 19 s (1 atom, 23×23×23 k-mesh) and 3.0 min (10 atoms, 440 k-points) on 16 vCPUs.", "VASP, r²SCAN ΔSCF core-level binding energy from a ground state and a core-hole run, 3 runs: from 7.2 min (27 atoms, 4×4×4 k-mesh) to 15 min (40 atoms, 36 k-points) on 16 vCPUs, summing to 36 min.", "Together these used 10 vCPU-hours.", "Its runs, timed or not, include those on its reference."]}}